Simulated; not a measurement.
{"formula": "Ba3Ti2S7", "space_group": "I4/mmm", "property": "spin–orbit splittings at the band edges", "method": {"name": "r²SCAN with spin–orbit coupling", "program": "dft", "known_error": "In our tests on 11 semiconductors with no atom heavier than tellurium, r²SCAN's split-off energies were typically 5% under the measured ones (in Carrier and Wei, arXiv:cond-mat/0403409), while its gaps are usually too narrow, and its spin splittings have had only one test against measurement (Sakano et al., arXiv:1205.3005)."}, "notes": ["The bands, and so the gap, were made self-consistent with spin–orbit coupling, with no atom moved.", "The crystal has an inversion, which with time reversal keeps every level twofold, so no band's spins are split.", "Coordinates of k are in the reciprocal axes of the conventional cell."], "caution": "The crystal's structure or ground state is in some doubt; see the notes after the results.", "structure": {"cell": {"a": 4.796, "c": 25.34}, "sites": [["Ba", "2a", 0, 0, 0], ["Ba", "4e", 0, 0, 0.1812], ["Ti", "4e", 0, 0, 0.4015], ["S", "2b", 0, 0, 0.5], ["S", "4e", 0, 0, 0.3058], ["S", "8g", 0, 0.5, 0.0951]], "relaxed_in": "r²SCAN", "starting_structure": "a calculated one from the Alexandria database"}, "values": {"r²SCAN_gap_without_the_coupling_eV": 0.11, "r²SCAN_gap_with_the_coupling_eV": 0.1, "valence_top_at": "zone-boundary point k = (0.5, 0.5, 0)", "conduction_bottom_at": "Γ", "valence_spin_splitting_meV": 0, "valence_spin_splitting_coefficient_α_eV_Å": 0, "conduction_spin_splitting_meV": 0, "conduction_spin_splitting_coefficient_α_eV_Å": 0}, "ground_state": {"method": "r²SCAN", "program": "dft", "energy_above_hull_meV_per_atom": 38, "magnetic_order": "none"}, "notes_on_the_results": {"notes": ["Without the coupling, neither edge is a threefold level that lies clear of the other bands, so no split-off energy is given.", "The remaining notes are on the crystal's structure and ground state.", "In r²SCAN, a gap as narrow as this crystal's is often half the real one, or less."]}, "run_times": {"this_property": ["r²SCAN+SOC single point with band energies (12 atoms, 64 k-points, with a search for the band edges over many further k-points): 9 s on 16 vCPUs (AMD EPYC)."]}}